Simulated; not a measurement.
{"formula": "Nb2O5", "space_group": "C2/c", "property": "a dopant's or impurity's charge states, levels and formation energy", "of": {"defect": "interstitial Zn"}, "series": ["Guests between the atoms in Nb2O5 (C2/c)", "Zn between the atoms in different crystals"], "results": {"r²SCAN": {"method": {"name": "r²SCAN supercell at one k-point, searched from several starting structures in PBEsol, corrected for its size, and set against HSE06's band edges, with the energies of the states that are stable or nearly so from a larger supercell of 168 atoms", "program": "VASP 6.6.1 for the supercells and the alignment of the band edges, and our DFT code for the host's permittivities, gap in HSE06 and competing phases, with our own scripts for the search, the relaxations and the size correction", "known_error": "As it's run here, against 10 measured levels of interstitials (all in Si or Ge), this method was 0.08 eV off on average, or 7% of the gap (18% at worst), where guessing mid-gap is 27% off. Any that it didn't find in the gap (2) count as at its edge. That passed our mark. The tests of the method as it's run here weren't blind: the calculation, and our rules for which values count, were refined after results on those cases had been seen, though nothing was fitted to them. Formation energies were checked only for 8 interstitial 3d metals in Si, and were 0.43 eV (16%) from measured ones on average, and mostly too low.", "formation_energies": "They are VASP's, all lowered by 0.08 eV, which is our DFT code's difference from it on single points at a charge of +2, each with its own elements. That is because VASP's PAW files here are lighter."}, "values": {"host_band_gap_in_HSE06_eV": 4.06, "stable_charges": [2, 1], "further_charges_may_be_stable": true, "transition_levels": [{"charges": "+2/+1", "above_valence_band_eV": null, "below_conduction_band_eV": null}], "formation_energy_with_fermi_level_at_valence_band_top_eV": {"+2": -6.47, "+1": null}, "formation_energy_with_fermi_level_in_mid_gap_eV": -2.41, "growth_for_these_energies": {"chemical_potentials_from_elements_at_0_K_eV": {"Zn": 0.0}}, "unpaired_electrons": {"+2": 0, "+1": 1}}, "bader_charges": {"method": "Bader's partition of r²SCAN's density in our DFT code, on VASP's structures and spins, in units of e. They are usually much smaller than formal charges.", "by_the_cell's_charge": {"+2": {"guest": 1.38, "nearest_neighbours": [{"element": "O", "count": 5, "mean_charge": -1.17, "in_the_perfect_crystal": -1.1}]}}}, "second_code": {"method": "Our DFT code repeated the stable states in r²SCAN as single points on VASP's structures and spins, with its own PAW files and its own energies of the elements. It then searched each for a lower electronic state, with the spin free and the atoms held. The structures, the band edges, any change in a larger supercell and any hydrogen-like estimate are taken from the first calculation, so those aren't checked. For a localised carrier only the closed shell at its structure was repeated, since its energy is taken from that.", "formation_energy_from_the_elements_in_mid_gap": {"VASP_eV": -2.34, "dft_eV": -2.41, "difference_as_percent": -3.3}, "search_by_charge": {"+2": "It found no state more than 0.05 eV lower."}}}, "HSE06": {"method": {"name": "HSE06 supercell at one k-point, with the atoms relaxed from where r²SCAN left them after a search in PBEsol, and corrected for its size, with r²SCAN's changes of energy in a larger supercell of 168 atoms", "program": "Our DFT code, after the semilocal runs in VASP 6.6.1, with our own scripts for the search, the relaxations and the size correction", "known_error": "As it's run here, against 9 measured levels of interstitials (all in Si or Ge), this method was 0.13 eV off on average, or 12% of the gap (28% at worst), where guessing mid-gap is 26% off. Any that it didn't find in the gap (2) count as at its edge. That missed our pass mark, since it lacked over a fifth of the levels. It gave no value for 1 more. The tests of the method as it's run here weren't blind: the calculation, and our rules for which values count, were refined after results on those cases had been seen, though nothing was fitted to them."}, "values": {"host_band_gap_eV": 4.08, "stable_charges": [2, 1, 0], "further_charges_may_be_stable": true, "transition_levels": [{"charges": "+2/+1", "above_valence_band_eV": 3.8, "below_conduction_band_eV": 0.28}, {"charges": "+1/0", "above_valence_band_eV": null, "below_conduction_band_eV": null}], "capture_of_a_carrier": {"charge_before": 1, "captures": "hole", "zero_phonon_line_eV": 3.8, "relaxation_energy_eV": 0.74, "mean_phonon_energy_meV": 89, "huang_rhys_factor": 8.3, "classical_barrier_to_nonradiative_capture_eV": 3.17, "emission_peak_if_radiative_eV": 3.06, "emission_width_at_300_K_eV": 0.62}}}, "DD-RSH-CAM": {"method": {"name": "DD-RSH-CAM supercell at one k-point, with the atoms relaxed from where r²SCAN left them after a search in PBEsol, and corrected for its size, with r²SCAN's changes of energy in a larger supercell of 168 atoms", "program": "Our DFT code, after the semilocal runs in VASP 6.6.1, with our own scripts for the search, the relaxations and the size correction", "known_error": "As it's run here, against 9 measured levels of interstitials (all in Si or Ge), this method was 0.23 eV off on average, or 20% of the gap (54% at worst), and mostly too high, where guessing mid-gap is 26% off. Any that it didn't find in the gap (2) count as at its edge. That missed our pass mark, since it lacked over a fifth of the levels. It gave no value for 1 more. The tests of the method as it's run here weren't blind: the calculation, and our rules for which values count, were refined after results on those cases had been seen, though nothing was fitted to them."}, "values": {"host_band_gap_eV": 4.82, "stable_charges": [2, 1, 0], "further_charges_may_be_stable": true, "transition_levels": [{"charges": "+2/+1", "above_valence_band_eV": 4.26, "below_conduction_band_eV": 0.56}, {"charges": "+1/0", "above_valence_band_eV": null, "below_conduction_band_eV": null}], "capture_of_a_carrier": {"charge_before": 1, "captures": "hole", "zero_phonon_line_eV": 4.26, "relaxation_energy_eV": 0.93, "mean_phonon_energy_meV": 91, "huang_rhys_factor": 10.1, "classical_barrier_to_nonradiative_capture_eV": 3.0, "emission_peak_if_radiative_eV": 3.33, "emission_width_at_300_K_eV": 0.71}}}}, "agreement": "The functionals r²SCAN, HSE06 and DD-RSH-CAM agree that this defect can turn positive (a donor level), but not on its charges: in r²SCAN it is stable at a charge of +2 and +1; in HSE06 and DD-RSH-CAM at +2, +1 and 0. A level counts here however deep it is, and needn't dope the crystal. In r²SCAN a state at a disputed charge isn't counted, so that difference may not be real. Further charges may be stable in each. The one level that can be compared is (+2/+1): HSE06 and DD-RSH-CAM put it 93% and 88% of the way up their gaps, and differ by 5% of the gap. Levels that aren't settled in r²SCAN, HSE06 and DD-RSH-CAM are left out of this comparison, and may differ more. These results aren't independent: the hybrids start from r²SCAN's structures and spins, or from each other's, and try no other charge, and r²SCAN takes HSE06's band edges.", "formation_energy_from_the_elements_in_mid_gap": {"about": "The guest comes from its element at 0 K, and any atom that it replaces returns to its own, so no compound limits their chemical potentials. The Fermi level is in the middle of HSE06's gap, and each method has its own lowest charge there. The elements have r²SCAN's structures and magnetic orders in each method, but for weak moments and moves worth under 0.05 eV, and any change that r²SCAN found in a larger supercell is added in each. Unless it's noted otherwise, the r²SCAN and rev-vdW-DF2 values are VASP's, shifted by our DFT code's difference from it on single points in r²SCAN. The HSE06 value comes from the same code and supercells as its levels, with no dispersion forces. The rev-vdW-DF2 value comes from single points in VASP on r²SCAN's structures and spins, at each charge within 0.5 eV of the lowest in r²SCAN. HSE06's and rev-vdW-DF2's formation energies haven't been checked against measurements.", "r²SCAN": {"program": "VASP, shifted towards our DFT code", "charge": 2, "energy_eV": -2.41}, "HSE06": {"program": "our DFT code", "charge": 2, "energy_eV": -2.41, "by_charge_with_fermi_level_at_valence_band_top_eV": {"+2": -6.49, "+1": -2.7}}, "rev-vdW-DF2": {"program": "VASP, shifted towards our DFT code", "charge": 2, "energy_eV": -1.99}, "agreement": {"on_the_sign": "they agree", "spread_eV": 0.42, "spread_as_percent_of_the_mean_size": 19}}, "explaining_quantities": {"about": "These are for the first supercell, and the charges that came out stable, except those whose energy is only an estimate. Each functional relaxes from the last one's structure, and stops once it's predicted to gain under 8 meV more (16 in r²SCAN, after its first step), so distances may be a few hundredths of an Å off its own minimum, or still the last one's. One k-point can split bonds that should be equal, by as much as 6% for a soft centre in a narrow gap, and so a splitting of that size doesn't show a real distortion. A guest's move off its site may be false too. Orbitals are Kohn–Sham ones at the supercell's one k-point, which misses the band edges, and count from that functional's own valence-band top with no correction for the cell's charge, so they aren't transition levels. The nearest atoms needn't all be bonded.", "host_band_edges_on_r²SCAN's_structure_with_the_mean_potentials_aligned": {"r²SCAN": {"valence_band_top_eV": 0.0, "conduction_band_bottom_eV": 3.01}, "HSE06": {"valence_band_top_eV": -0.7, "conduction_band_bottom_eV": 3.36}}, "host_static_permittivity_in_r²SCAN_principal_values": [17.1, 30.3, 58.0], "r²SCAN": {"moments_and_shares": "within VASP's atomic spheres", "by_charge": {"+2": {"nearest_atoms_Å": {"O": [1.92, 1.93, 1.95, 2.07, 2.31, 2.4]}, "largest_move_of_a_host_atom_Å": 0.19, "the_cell's_moment_μB": 0, "highest_filled_orbital": {"eV": -0.08, "percent_on_the_guest": 9}, "lowest_empty_orbital": {"eV": 3.09, "percent_on_the_guest": 0}}, "+1": {"is_settled": false, "nearest_atoms_Å": {"O": [1.93, 1.93, 1.96, 2.08, 2.28]}, "largest_move_of_a_host_atom_Å": 0.21, "percent_of_the_trapped_carrier_on_the_guest": 1}}}, "HSE06": {"moments_and_shares": "Hirshfeld's and Voronoi's, in our DFT code", "by_charge": {"+2": {"nearest_atoms_Å": {"O": [1.95, 1.97, 1.98, 2.06, 2.27, 2.41]}, "largest_move_of_a_host_atom_Å": 0.17, "the_cell's_moment_μB": 0, "highest_filled_orbital": {"eV": -0.15, "percent_on_the_guest": 1}, "lowest_empty_orbital": {"eV": 4.26, "percent_on_the_guest": 0}}, "+1": {"nearest_atoms_Å": {"O": [1.94, 1.96, 1.99, 2.08, 2.24]}, "largest_move_of_a_host_atom_Å": 0.18, "the_cell's_moment_μB": 1, "moment_on_the_guest_μB": 0.01, "highest_filled_orbital": {"eV": 3.34, "percent_on_the_guest": 1}, "lowest_empty_orbital": {"eV": 4.25, "percent_on_the_guest": 0}}}}, "DD-RSH-CAM": {"moments_and_shares": "Hirshfeld's and Voronoi's, in our DFT code", "by_charge": {"+2": {"nearest_atoms_Å": {"O": [1.96, 1.97, 1.99, 2.05, 2.24, 2.4]}, "largest_move_of_a_host_atom_Å": 0.17, "the_cell's_moment_μB": 0, "highest_filled_orbital": {"eV": -0.17, "percent_on_the_guest": 0}, "lowest_empty_orbital": {"eV": 5.04, "percent_on_the_guest": 0}}, "+1": {"nearest_atoms_Å": {"O": [1.94, 1.96, 1.99, 2.07, 2.21]}, "largest_move_of_a_host_atom_Å": 0.17, "the_cell's_moment_μB": 1, "moment_on_the_guest_μB": 0.01, "highest_filled_orbital": {"eV": 3.3, "percent_on_the_guest": 1}, "lowest_empty_orbital": {"eV": 5.03, "percent_on_the_guest": 0}}}}}, "structure": {"host": {"relaxed_in": "r²SCAN", "relaxed_by": "our DFT code", "cell": {"a": 12.795, "b": 4.893, "c": 5.577, "beta": 104.55}, "sites": [["Nb", "8f", 0.1403, 0.2423, 0.2512], ["O", "4e", 0, 0.1056, 0.25], ["O", "8f", 0.1099, 0.4453, 0.9734], ["O", "8f", 0.2055, 0.07, 0.6279]], "starting_structure": "a measured one from the Crystallography Open Database"}, "defect_in_r²SCAN": {"supercell_vectors_Å": [[6.397, -7.339, 0.03], [-7.823, -2.446, 5.362], [-4.971, -7.339, -5.421]], "the_16_nearest_atoms_from_the_guest_by_charge_Å": {"+2": [["O", -0.48, 1.79, 0.49], ["O", 0.54, -0.83, 1.66], ["O", -1.62, -0.81, -0.74], ["O", 1.22, -1.37, -0.97], ["O", 0.16, 0.79, -2.16], ["O", 2.19, 0.97, -0.16], ["Nb", 1.31, -2.52, 0.51], ["Nb", -1.67, 0.17, -2.38], ["Nb", 1.36, 2.68, 0.49], ["Nb", 2.03, 0.15, -2.28], ["O", -0.52, -3.08, 0.46], ["Nb", 0.57, 0.2, 3.23], ["O", -2.31, -1.37, 1.95], ["Nb", -2.35, -2.41, 0.45], ["Nb", -2.29, 2.53, 0.46], ["O", 1.58, 1.71, 2.54]], "+1, not settled": [["O", -1.61, -0.83, -0.68], ["O", -0.46, 1.8, 0.53], ["O", 0.56, -0.82, 1.69], ["O", 1.27, -1.37, -0.92], ["O", 0.23, 0.81, -2.12], ["O", 2.22, 0.98, -0.11], ["Nb", 1.33, -2.51, 0.56], ["Nb", -1.67, 0.22, -2.38], ["Nb", 2.03, 0.17, -2.22], ["Nb", 1.38, 2.68, 0.54], ["O", -0.49, -3.09, 0.52], ["Nb", -2.29, -2.35, 0.46], ["Nb", 0.58, 0.21, 3.27], ["O", -2.29, -1.36, 2.0], ["Nb", -2.27, 2.54, 0.49], ["O", 1.59, 1.72, 2.57]]}}}, "notes": {"on all the methods": ["Charges from +2 to 0 were calculated, in a supercell of 70 atoms whose images lie 9.7 Å apart. There, at one mean-value k-point, away from Γ, VASP relaxed 30 defect structures with PBEsol, and then, with r²SCAN, the best at each charge that the defect held. A relaxation stops, often at its first step in the second functional, once it is predicted to gain under 4 meV more in the first or 8 meV in the second (16 after its first step), and that gain is counted. One that runs out of steps may have up to 50 meV left. The size correction (after Kumagai and Oba) uses a static permittivity of 17 to 58 by axis. Of the structures in PBEsol, 12 began from random places, at a charge of +2. Where PBEsol left other forms near the best there, the lowest few were relaxed in r²SCAN too. That stage found no clearly lower state that is counted.", "Only its likeliest places and some random ones were calculated, so a lower one may have been missed.", "A guest that takes a host atom's site, and leaves that atom between the others, can count as this defect too, but the search often misses such forms. The values aren't compared with those of the two as separate defects, which may cost less.", "Only the nearest neighbours are listed, so longer bonds may be left out.", "Every value leaves out spin–orbit coupling, which in r²SCAN hardly changes the host's gap.", "The host was relaxed with its symmetry kept. On a coarser k-mesh that both codes took, VASP's gap with the supercell's PAW files differs from our DFT code's in HSE06 by −0.085 eV (−2.1%), and in DD-RSH-CAM by −0.088 eV (−1.8%). The conduction-band bottom is set by our DFT code's gap, so depths below it from VASP's cells would change by as much against VASP's own.", "DD-RSH-CAM's share of exact exchange comes from the electronic permittivity in r²SCAN, and wasn't made self-consistent. Fitted to the screening in the random-phase approximation on r²SCAN's bands, its inverse range is 1.41 Å⁻¹.", "The search can still miss a lower structure. In 91 settled defects of a random sample, twelve further random starting structures at each charge that they held lowered the least energy at some Fermi level by over 0.1 eV in 11, in r²SCAN's first supercell. The median of those falls was 0.4 eV (17% of the gap), and the largest 1.9 eV. Counting unstable charges too, 27 of 424 states fell by over 0.1 eV. This record's values include no such further random structures.", "To scale any error here, 0.1 eV is 2.5% of this crystal's gap in HSE06. The tests and other runs of ours that the methods' notes cite mostly used earlier builds of the programs."], "on r²SCAN": ["Aligned by the mean electrostatic potential, HSE06's valence-band top lies 0.70 eV below r²SCAN's, and its conduction-band bottom 0.35 eV above r²SCAN's, whose gap is 3.01 eV with the supercell's settings. Unless it is said below, a deep level stays put while those edges move, so its depth changes by that edge's shift.", "With r²SCAN, VASP also relaxed the states that are stable or nearly so in a larger supercell, of 168 atoms whose images lie 12.8 Å apart, and corrected them likewise. That changed their energies by 0.00 eV at +2 and −0.11 eV at +1 with the electron trapped. The results include those changes, while the structures are the first cell's. Any other charge takes the change of the nearest one that was repeated without a trapped carrier. Counting from the valence-band top, the first cell alone gave (+2/+1) at 3.76 eV; (+1/0) not settled. Not all of that is settled. A still larger cell might move (+2/+1) by up to as much again, either way.", "It isn't known whether the defect can turn negative.", "At a charge of +2, it has 5 O at 1.92 to 2.31 Å. At a charge of +1 the defect has the localised electron. 50% of its orbital is on one Nb, with 16% in all on two more Nb nearby. The first Nb's 6 bonds to O, of 1.91 to 2.11 Å, lengthen by between 0.00 and 0.09 Å.", "The following capture's numbers are only for information, and aren't settled, since the energy of one of its two charges isn't. At a charge of +1 the defect can capture a hole from the valence-band top, which frees 3.65 eV. The atoms then move, by 1.3 amu^½ Å in mass-weighted distance, and give 0.51 eV to phonons, so the emission peaks at 3.14 eV. That relaxation includes its change of −0.13 eV from the first supercell to the larger one in r²SCAN. Of the first supercell's 0.64 eV, 0.31 eV is the correction for the cell's size, mostly for the ions' polarisation beyond it. The motion and its forces are only those within the cell. By the forces that set off that motion, the phonons' mean energy is 86 meV, and so the Huang–Rhys factor is 5.9. That makes the band 0.49 eV wide at half its height in the cold, and 0.51 eV at 300 K. The two states' parabolas cross 4.8 eV up, which is the classical barrier to capture without light. Any error in HSE06's gap passes into these energies.", "At a charge of +1 the electron is loosely trapped. In our tests such ones came out up to 1.1 eV deeper than in HSE06, so that charge's energy and levels aren't settled. Whether a charge more negative than +1 is stable isn't known, since that turns on an energy that this method can't give.", "These numbers aren't settled, and are only for information. With the Fermi level at the valence-band top, the formation energy came out at −2.82 eV at a charge of +1 and 1.22 eV or less at 0. A bound isn't a run's energy, but that of the next charge with a weakly bound carrier added. A localised carrier's energy is from an orbital of the distorted cell without it, and moves with its band edge from r²SCAN to HSE06. Counted from the valence-band top, the runs put the level (+2/+1) at 3.65 eV.", "In such a compound of Nb, HSE06's gap may be too wide as well as too narrow, and the levels' depths err with it. The edges' error also passes into the formation energies of charged states, and of those with a shallow or localised carrier.", "The formation energies count from the elements at 0 K, and not from a real growth, since a compound that limits that is held out so that predictions can be checked on it. So they don't tell how readily the defect forms, and may be below zero."], "on HSE06": ["Our DFT code then relaxed the perfect cell and two of the defect's structures in HSE06, on the same lattice. The perfect cell's atoms moved by up to 0.11 Å, which gained 1.05 eV, and the defect's structures were given the same moves beforehand. The valence-band top and the gap of 4.08 eV are HSE06's by our DFT code for the crystal's own cell, whose atoms were relaxed likewise, but on a k-mesh and with its symmetry kept. That widened the gap by 0.02 eV.", "At each structure's end our DFT code searched for a lower electronic state, with the net spin free. The atoms were held in that search, so it can miss a state that is lower only once they have moved. For the states that count it found none more than 0.03 eV lower.", "With r²SCAN, VASP also relaxed the states that are stable or nearly so in a larger supercell, of 168 atoms whose images lie 12.8 Å apart, and corrected them likewise. That changed their energies by 0.00 eV at +2 and −0.11 eV at +1. HSE06 wasn't run in that cell, and its energies at those charges are given the same changes. A still larger cell might move a level by up to as much again, either way. Any other charge takes the change of the nearest one that was repeated without a trapped carrier. Where its own electron is spread and not trapped, that state takes the change of the one without it.", "As the Fermi level rises through the gap, the defect's charge goes from +2 to +1, then 0. (+2/+1) lies 3.80 eV above the valence-band top and 0.28 eV below the conduction-band bottom. (+1/0) isn't settled: at a charge of 0, a further electron may well be held like the one before it, but this method can't show by how much. It isn't known whether the defect can turn negative.", "Counting from the valence-band top, the study from r²SCAN's energies, in HSE06's gap of 4.06 eV on r²SCAN's structure, has (+2/+1) at 3.65 eV; (+1/0) not settled. That study's energy at a charge of +1 isn't plain r²SCAN's, whose self-interaction tends to spread a carrier. The trapped electron's energy is taken from its orbital, as calculated in the same structure without that carrier. Not all of that study's levels are settled.", "At a charge of +2, it has 5 O at 1.95 to 2.27 Å. At a charge of +1, with one unpaired electron and 61% of the atoms' spin on one Nb, it has 5 O at 1.94 to 2.24 Å.", "The defect's own relaxation in HSE06 gained 0.07 eV at +2 and 0.11 eV at +1. With self-interaction taken out, the study in r²SCAN traps an electron 0.41 eV from the conduction-band bottom, at a charge of +1. Methods can differ by half an eV or more on such a carrier, even on one structure.", "At a charge of +1 the defect can capture a hole from the valence-band top, which frees 3.80 eV. The atoms then move, by 1.3 amu^½ Å in mass-weighted distance, and give 0.74 eV to phonons, so the emission peaks at 3.06 eV. Of that relaxation, 0.29 eV is the correction for the cell's size, mostly for the ions' polarisation beyond it. The motion and its forces are only those within the cell. By the forces that set off that motion, the phonons' mean energy is 89 meV, and so the Huang–Rhys factor is 8.3. That makes the band 0.60 eV wide at half its height in the cold, and 0.62 eV at 300 K. The two states' parabolas cross 3.2 eV up, which is the classical barrier to capture without light. Any error in HSE06's gap passes into these energies. Stiff modes rule the phonons' mean energy, so the Huang–Rhys factor is a lower bound. This hybrid's light, as it's calculated here, wasn't checked against measurement.", "In such a compound of Nb, HSE06's gap may be too wide as well as too narrow, and the levels' depths err with it."], "on DD-RSH-CAM": ["Our DFT code then relaxed the perfect cell and two of the defect's structures in DD-RSH-CAM, on the same lattice. The perfect cell's atoms moved by up to 0.15 Å, which gained 1.89 eV, and the defect's structures were given the same moves beforehand. The valence-band top and the gap of 4.82 eV are DD-RSH-CAM's by our DFT code for the crystal's own cell, whose atoms were relaxed likewise, but on a k-mesh and with its symmetry kept. That hardly changed the gap. DD-RSH-CAM's share of exact exchange falls from 100% at short range to 18% at long range, which is the inverse of the crystal's electronic permittivity, and is half way between at 0.3 Å. Where a band edge is made of d levels whose shell isn't full, DD-RSH-CAM's gap can be far too wide: by 1 to 3 eV in the monoxides from MnO to NiO (Liu et al., 2020, J. Phys.: Condens. Matter 32, 015502). In our tests it is 0.7 eV too wide in TiO₂, whose shell is empty, and in LiCoO₂, whose cobalt has no moment, it is 6.5 eV where HSE06 gives 4.2.", "At each structure's end our DFT code searched for a lower electronic state, with the net spin free. The atoms were held in that search, so it can miss a state that is lower only once they have moved. For the states that count it found none more than 0.03 eV lower.", "With r²SCAN, VASP also relaxed the states that are stable or nearly so in a larger supercell, of 168 atoms whose images lie 12.8 Å apart, and corrected them likewise. That changed their energies by 0.00 eV at +2 and −0.11 eV at +1. DD-RSH-CAM wasn't run in that cell, and its energies at those charges are given the same changes. A still larger cell might move a level by up to as much again, either way. Any other charge takes the change of the nearest one that was repeated without a trapped carrier. Where its own electron is spread and not trapped, that state takes the change of the one without it.", "As the Fermi level rises through the gap, the defect's charge goes from +2 to +1, then 0. (+2/+1) lies 4.26 eV above the valence-band top and 0.56 eV below the conduction-band bottom. (+1/0) isn't settled: at a charge of 0, a further electron may well be held like the one before it, but this method can't show by how much. It isn't known whether the defect can turn negative.", "Counting from the valence-band top, the study from r²SCAN's energies, in HSE06's gap of 4.1 eV, has (+2/+1) at 3.65 eV; (+1/0) not settled. That puts (+2/+1) 0.41 eV below HSE06's conduction-band bottom. That study's energy at a charge of +1 isn't plain r²SCAN's, whose self-interaction tends to spread a carrier. The trapped electron's energy is taken from its orbital, as calculated in the same structure without that carrier. Not all of that study's levels are settled.", "At a charge of +2, it has 5 O at 1.96 to 2.24 Å. At a charge of +1, with one unpaired electron and 69% of the atoms' spin on one Nb, it has 5 O at 1.94 to 2.21 Å.", "The defect's own relaxation in DD-RSH-CAM gained 0.14 eV at +2 and 0.22 eV at +1. With self-interaction taken out, the study in r²SCAN traps an electron 0.41 eV from the conduction-band bottom, at a charge of +1. Methods can differ by half an eV or more on such a carrier, even on one structure.", "At a charge of +1 the defect can capture a hole from the valence-band top, which frees 4.26 eV. The atoms then move, by 1.4 amu^½ Å in mass-weighted distance, and give 0.93 eV to phonons, so the emission peaks at 3.33 eV. Of that relaxation, 0.31 eV is the correction for the cell's size, mostly for the ions' polarisation beyond it. The motion and its forces are only those within the cell. By the forces that set off that motion, the phonons' mean energy is 91 meV, and so the Huang–Rhys factor is 10. That makes the band 0.69 eV wide at half its height in the cold, and 0.71 eV at 300 K. The two states' parabolas cross 3.0 eV up, which is the classical barrier to capture without light. Any error in DD-RSH-CAM's gap passes into these energies. Stiff modes rule the phonons' mean energy, so the Huang–Rhys factor is a lower bound. This hybrid's light, as it's calculated here, wasn't checked against measurement."]}, "run_times": ["HSE06 single point, with a search for lower states, in our DFT code, 2 runs (70 to 71 atoms): 94 to 511 s each on 8 vCPUs (AMD EPYC, Intel Xeon).", "HSE06 relaxation, with a search for lower states, in our DFT code, 3 runs (70 to 71 atoms): 240 to 1,757 s each on 8 vCPUs (AMD EPYC, Intel Xeon).", "HSE06 band edges of the host in our DFT code (14 atoms): 23 s on 16 vCPUs (AMD EPYC).", "HSE06 relaxation of the host's own cell in our DFT code (14 atoms): 71 s on 8 vCPUs (AMD EPYC).", "HSE06 band edges of the host in our DFT code (14 atoms): 105 s on 8 vCPUs (Intel Xeon).", "DD-RSH-CAM single point, with a search for lower states, in our DFT code, 2 runs (70 to 71 atoms): 463 to 468 s each on 8 vCPUs (AMD EPYC, Intel Xeon).", "DD-RSH-CAM relaxation, with a search for lower states, in our DFT code, 3 runs (70 to 71 atoms): 646 to 3,839 s each on 8 vCPUs (AMD EPYC, Intel Xeon).", "DD-RSH-CAM band edges of the host in our DFT code (14 atoms): 26 s on 16 vCPUs (AMD EPYC).", "DD-RSH-CAM relaxation of the host's own cell in our DFT code (14 atoms): 243 s on 8 vCPUs (Intel Xeon).", "DD-RSH-CAM band edges of the host in our DFT code (14 atoms): 176 s on 8 vCPUs (Intel Xeon).", "HSE06 single point of a reference in our DFT code (2 atoms): 28 s on 8 vCPUs (AMD EPYC).", "r²SCAN single point, with a search for lower states, in our DFT code, 3 runs (70 to 71 atoms): 54 to 132 s each on 8 vCPUs (AMD EPYC, Intel Xeon).", "r²SCAN single point of a reference in our DFT code (2 atoms): 6 s on 8 vCPUs (AMD EPYC)."]}